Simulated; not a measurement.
{"formula": "PdPt3Se8", "space_group": "R-3m", "property": "electric field gradients and quadrupole couplings", "method": {"name": "r²SCAN+rVV10", "program": "our DFT code", "known_error": "In our tests on 74 crystals, 83 quadrupole couplings of various elements lay typically 10% from the measured ones, and within 25% four times in five, though small ones can be far off."}, "notes": ["The gradients are for atoms at rest. Vzz is the tensor's principal value of largest size. A site's number counts its element's sites in the structure's order.", "Spin–orbit coupling is left out, which can move the gradients at and beside Pt. In our tests it moved some heavy elements' by next to nothing, and Bi's in Bi₂Se₃ by over half."], "caution": "Some of these results are doubtful; see the notes after them.", "values": {"sites": {"Pd": {"Vzz_1e21_V_per_m2": null}, "Pt": {"Vzz_1e21_V_per_m2": null}, "Se1": {"Vzz_1e21_V_per_m2": -8.19, "asymmetry": 0.0, "Vzz_axis": "along c"}, "Se2": {"Vzz_1e21_V_per_m2": -6.0, "asymmetry": 0.64, "Vzz_axis": "along c"}}}, "structure": {"cell": {"a": 7.375, "c": 17.226}, "sites": [["Pd", "3a", 0, 0, 0], ["Pt", "9e", 0.5, 0, 0], ["Se", "6c", 0, 0, 0.2564], ["Se", "18h", 0.1662, 0.8338, 0.5897]], "relaxed_in": "r²SCAN+rVV10", "starting_structure": "a calculated one from the Alexandria database"}, "ground_state": {"method": "r²SCAN+rVV10", "program": "our DFT code", "energy_above_hull_meV_per_atom": 18, "magnetic_order": "none"}, "repeats": [{"of": "a calculation of field gradients", "report": ["Where the record gives no value, any figure that this repeat has for it isn't a value either.", "Electric field gradients at Se, by VASP in r²SCAN+rVV10, for the crystal at rest. Vzz is the tensor's principal value of largest size, in 10²¹ V/m², and η its asymmetry. Every atom is held where it was in our DFT code's calculation of the field gradients.", "Se1: Vzz = −8.16 along c and η = 0.", "Se2: Vzz = −6.02 along c and η = 0.65.", "Of these sites Se1 counts, since its gradient is the largest.", "Vzz at other sites: Pd +3.09, Pt +10.1. Vzz at Pd and Pt is unsure, since it's what is left of large parts that cancel, on which our codes have disagreed.", "Spin–orbit coupling is left out, which can move the gradients at and beside Pt.", "In our tests in r²SCAN, gradients of over 10²¹ V/m² differed between the two codes by 2.5% in the median, and by 14% or more at one site in ten.", "The number of sites follows from the structure, which the repeat holds, so it isn't checked."]}], "notes_on_the_results": {"notes": ["In 10²¹ V/m², Vzz comes out as +2.88 (asymmetry 0.00) at Pd and +7.89 (asymmetry 0.09) at Pt. That isn't given as a value, since it's what is left of large parts that cancel, on which our codes have disagreed.", "By Löwdin's projections, Se1's p orbital along the axis of Vzz holds 1.50 electrons, and the two across it 1.40 each on average; Se2's p orbital along the axis of Vzz holds 1.49 electrons, and the two across it 1.41 each on average. These counts move charge from anions to cations, so they compare only between sites with like neighbours, and to about 0.03 electron. In our tests an imbalance of under 0.2 electron followed the gradient poorly.", "The remaining notes are on the crystal's structure and ground state.", "The crystal's relaxation began in space group C2/m with 12 atoms in the primitive cell, and ended within 0.03 Å of the higher symmetry of space group R-3m.", "The ground state's bands, in r²SCAN+rVV10, touch or overlap only slightly, and that functional can close a real gap."]}, "run_times": {"this_property": ["Our DFT code, r²SCAN+rVV10 single point with electric field gradients, 2 runs (12 atoms): 18 s (7×7×7 k-mesh) and 21 s (9×9×9 k-mesh) on 16 vCPUs (AMD EPYC).", "Our DFT code, r²SCAN+rVV10 single point (12 atoms, 7×7×7 k-mesh): 19 s on 16 vCPUs (AMD EPYC).", "Together these used 15 vCPU-minutes."]}}